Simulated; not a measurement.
{"formula": "MgSc2SnO6", "space_group": "R3", "property": "orbital make-up of the electronic states", "method": {"name": "r²SCAN, with Löwdin's projections of the states", "program": "our DFT code", "known_error": "In our tests on 61 crystals, our DFT code and VASP agreed within 0.05 eV on a centre and 1 point on a share nine times in ten, but another choice of orbitals often changes a share by 10 to 60% of itself, and typically moves a centre by 0.1 eV, or by 0.3 for an early metal's d and 0.7 for a metal's p."}, "notes": ["Our DFT code projects the states on free atoms' orbitals, made orthogonal by Löwdin's method, and our own script averages over energy, so counts and shares are approximate.", "A shell's centre is the mean energy of the middle 80% of its filled states, over all its element's atoms, and its marks are the means around their 10% and 90% points. Its count includes its share of the bonds, so a formally empty shell has one too.", "What a shell has below the lowest energy that is counted, as in the 2s bands of N, O and F, is left out, so its count can be short.", "Energies are from the valence-band top, and states are counted down to −12 eV, or −17 for Sn 5s. A shell may have gaps between its marks, so its centre is a mean and needn't be a level. Weight in a distant band can pull a mark far out, and the centre too.", "The shares of the highest filled and the lowest empty state are means over any states that are degenerate with them. Those within 0.3 eV can differ, since a flatter band nearby can outweigh that state.", "The d shell of Sc is wide enough to take in part of the neighbours' states, so its weight in the filled states can be too high.", "These states are calculated without spin–orbit coupling, which would split Sn 5p.", "The remaining notes are on the crystal's structure and ground state.", "The gap in r²SCAN is typically 20 to 30% too narrow, by our tests."], "caution": "Some of these results are doubtful; see the notes after them.", "values": {"filled_shells": {"Sc 3d": {"electrons_per_atom": 1.2, "centre_eV": -2.09, "lower_mark_eV": -4.0, "upper_mark_eV": -0.6}, "Sn 5s": {"electrons_per_atom": 0.6, "centre_eV": -5.78, "lower_mark_eV": -6.3, "upper_mark_eV": -4.4}, "Sn 5p": {"electrons_per_atom": 0.9, "centre_eV": -3.25, "lower_mark_eV": -3.9, "upper_mark_eV": -1.8}, "O 2p": {"electrons_per_atom": 5.1, "centre_eV": -1.55, "lower_mark_eV": -3.7, "upper_mark_eV": -0.2}}, "shares_within_0.3_eV_of_the_valence_band_top_percent": {"O 2p": 95, "Sc 3d": 2, "the rest": 2}, "shares_within_0.3_eV_of_the_conduction_band_bottom_percent": {"Sn 5s": 27, "O 2p": 18, "Sc 3d": 12, "Sn 5p": 1, "the rest": 42}, "shares_of_the_highest_filled_state_percent": {"O 2p": 97, "Sc 3d": 1, "the rest": 2}, "shares_of_the_lowest_empty_state_percent": {"Sn 5s": 25, "O 2p": 16, "Sc 3d": 8, "Sn 5p": 1, "the rest": 49}}, "structure": {"cell": {"a": 5.295, "c": 14.203}, "sites": [["Mg", "3a", 0, 0, 0], ["Sc", "3a", 0, 0, 0.2128], ["Sc", "3a", 0, 0, 0.7119], ["Sn", "3a", 0, 0, 0.5037], ["O", "9b", 0.0024, 0.704, 0.6043], ["O", "9b", 0.009, 0.3074, 0.1055]], "relaxed_in": "r²SCAN", "starting_structure": "a calculated one from the Alexandria database"}, "ground_state": {"method": "r²SCAN", "program": "our DFT code", "energy_above_hull_meV_per_atom": 41, "magnetic_order": "none"}, "notes_on_the_results": {"notes": ["The rest of the states lies in shells that aren't named, such as most elements' outer s, or in no orbital, as between the atoms. At the conduction-band bottom it is so large that the named shells are a poor description. Most metals' empty p shells aren't projected on, so their neighbours' counts and shares take in part of that weight."]}, "run_times": {"this_property": ["Our DFT code, r²SCAN single point with density of states (10 atoms, 6×6×6 k-mesh, 13×13×13 k-mesh for the density of states): 24 s on 16 vCPUs (AMD EPYC)."]}}